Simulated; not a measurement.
{"formula": "Gd2Mo2O7", "space_group": "I4_1/a", "property": "Raman spectrum", "method": {"name": "harmonic modes at Γ, from force constants by displacements in r²SCAN+U", "program": "The DFT code, with our own scripts for the modes and their symmetries", "known_error": "In our tests on 11 magnets with a gap, ten of them with a U, half of 62 measured Raman lines were met within 1.2%, and nine in ten within 3.8%."}, "notes": ["Only a few kinds of bond are examined in naming a mode's motion, so it may also stretch others.", "Scattering by magnons is left out.", "The remaining notes are on the crystal's structure and ground state.", "The gap in r²SCAN+U may be too narrow, but a U on Mo or W can also open a gap in a crystal that is really a metal.", "r²SCAN+U can choose the wrong magnetic order, or give one to a crystal that really has none.", "With a U, an order of the d orbitals can distort a crystal far more than it really does."], "structure": {"origin_choice": 2, "cell": {"a": 7.346, "c": 10.361}, "sites": [["Gd", "8c", 0, 0, 0], ["Mo", "8d", 0, 0, 0.5], ["O", "4a", 0, 0.25, 0.125], ["O", "8e", 0, 0.25, 0.4153], ["O", "16f", 0.2086, 0.0366, 0.6328]], "relaxed_in": "r²SCAN+U (U = 2.7 eV on Mo)", "starting_structure": "a calculated one from the Materials Project"}, "values": {"lines_allowed_by_symmetry": 15, "strongest_line_cm-1": null, "strongest_line_percent_of_area": null, "strongest_line_efficiency_1e-9_per_cm_per_sr": null, "total_efficiency_1e-9_per_cm_per_sr": null, "lines": [{"frequency_cm-1": 217, "symmetry": "Eg", "kinetic_energy_and_motion": "O 100%"}, {"frequency_cm-1": 248, "symmetry": "Ag", "kinetic_energy_and_motion": "O 100%"}, {"frequency_cm-1": 293, "symmetry": "Bg", "kinetic_energy_and_motion": "O 100%"}, {"frequency_cm-1": 316, "symmetry": "Ag", "kinetic_energy_and_motion": "O 100%"}, {"frequency_cm-1": 318, "symmetry": "Eg", "kinetic_energy_and_motion": "O 100%"}, {"frequency_cm-1": 358, "symmetry": "Bg", "kinetic_energy_and_motion": "O 100%"}, {"frequency_cm-1": 393, "symmetry": "Bg", "kinetic_energy_and_motion": "O 100%"}, {"frequency_cm-1": 400, "symmetry": "Eg", "kinetic_energy_and_motion": "O 100%"}, {"frequency_cm-1": 498, "symmetry": "Ag", "kinetic_energy_and_motion": "O 100%"}, {"frequency_cm-1": 537, "symmetry": "Eg", "kinetic_energy_and_motion": "O 100%"}, {"frequency_cm-1": 538, "symmetry": "Bg", "kinetic_energy_and_motion": "O 100%"}, {"frequency_cm-1": 561, "symmetry": "Eg", "kinetic_energy_and_motion": "O 100%; stretches Mo–O"}, {"frequency_cm-1": 598, "symmetry": "Ag", "kinetic_energy_and_motion": "O 100%; stretches Mo–O"}, {"frequency_cm-1": 722, "symmetry": "Bg", "kinetic_energy_and_motion": "O 100%; stretches Mo–O"}, {"frequency_cm-1": 725, "symmetry": "Eg", "kinetic_energy_and_motion": "O 100%; stretches Mo–O"}], "optical_modes_by_where_symmetry_allows_them": {"Raman": "4Ag + 5Bg + 6Eg", "infrared": "10Au + 11Eu", "neither Raman nor infrared": "10Bu"}}, "ground_state": {"method": "r²SCAN+U", "program": "dft", "energy_above_hull_meV_per_atom": 0, "magnetic_order": "ferromagnetic"}, "notes_on_the_results": {"notes": ["The lines' areas aren't calculated. The DFT code gives a magnet's only in a GGA, and in PBEsol without a U this one has no gap, or almost none.", "A separate calculation of its harmonic spectrum, by frozen waves, found no imaginary mode at its own wavevectors.", "The remaining notes are on the crystal's structure and ground state.", "The crystal's relaxation began in space group Fd-3m with 22 atoms in the primitive cell, and didn't keep that symmetry."]}, "run_times": {"this_property": ["r²SCAN+U finite-difference Γ-point phonons with their ground state, 2 runs (22 atoms, spin-polarised): 16 min (75 k-points) and 47 min (300 k-points) on 16 vCPUs (AMD EPYC).", "PBEsol single point (22 atoms, 3×3×3 k-mesh, spin-polarised): 12 s on 4 vCPUs (AMD EPYC).", "Together these used 17 vCPU-hours."]}}